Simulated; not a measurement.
{"property": "capture of carriers at a defect's level", "host": "monoclinic HfO₂", "formula": "HfO2", "space_group": "P2_1/c", "defect": "S on a site of O next to W on a site of Hf", "symbol": "S_O–W_Hf", "level": "(+2/+1)", "series": ["Capture at the levels of S_O–W_Hf in monoclinic HfO₂", "Capture at the (+2/+1) level of S_O in monoclinic HfO₂, alone and with a neighbouring defect", "Capture at the (+2/+1) level of W_Hf in monoclinic HfO₂, alone and with a neighbouring defect"], "method": "Every value is calculated by DFT, and not measured, in our plane-wave PAW DFT code. Each is under its method's name: the screened hybrid HSE06; DD-r²SCAN, which is r²SCAN with a share of 1/ε∞ = 0.22 of unscreened exact exchange; the middle-range hybrid HISS; or plain r²SCAN, whose gap is too narrow. The cell has 144 sites, on r²SCAN's lattice, with one mean-value k-point and smooth cutoffs centred on 510 eV (HSE06 and HISS) and 540 eV (DD-r²SCAN and r²SCAN). Each charge's start came from a search of many sites, shapes and spins in r²SCAN and HSE06, on an earlier build. HSE06 relaxed those starts. To find two states that a downhill path joins, one charge's structure is then given the other charge and relaxed. Each method relaxed both states at those spins, and followed each along the line through the minima, with closed shells kept unpolarised. Lower electronic states were searched for at both minima's structures, and not at the other points. The points take a looser SCF tolerance than the default, which moved a test's energy by under 0.2 meV. Where the carrier leaves its orbital on the defect, the difference of the two curves is extended as a straight line. Levels have Kumagai and Oba's correction (Phys. Rev. B 89, 195205), and count from that method's own band edges. The ions beyond the cell are added, as a second vibration that a point charge displaces, to the relaxation energies, Huang–Rhys factors, light, barriers and cross-sections. Cross-sections follow Alkauskas, Yan and Van de Walle (Phys. Rev. B 90, 075202), on each method's anharmonic curves. All take HSE06's electron–phonon coupling with the bands within 26 meV of the edge, uncorrected for the cell's charge, and a point charge's Sommerfeld factor at HSE06's harmonic mean mass. That analysis is by our own code. There is no spin–orbit coupling, dispersion term, vibrational entropy or narrowing of the gap by vibrations.", "lab_check": {"result": "This kind missed most of the marks that were set before it was compared with measurements. Only its levels passed. The figures are HSE06's, mostly for Si, Ge and GaN, and no gate oxide or silicon nitride was checked.", "levels": "Passed in HSE06 and DD-r²SCAN, and missed in the other two. 55 of 57 were found, and missed by 0.13 eV on average (10% of the gap), and by up to 0.67. DD-r²SCAN's missed by 0.13, HISS's by 0.18 and r²SCAN's by 0.28. Differences within a host missed by 0.14 eV, which is 90% of their mean size, though those over 0.2 eV had the right sign in 93% of pairs. The only three in oxides (Ga₂O₃ and ZnO) were all about 0.4 eV too shallow (34 to 71% of their depth). HSE06's gaps of GaN and AlN are 8% too narrow, and the other hybrids' 5 to 16% too wide. Oxides' gaps may be further off.", "relaxation_energies": "Missed. 20 were too large by 0.17 eV on average (53% of the measured mean), as an offset and not a factor, and the other hybrids' were larger still. In GaN about 0.07 eV of that comes from how the measured ones are defined. Changes within a host were good to 28%, and those over 0.1 eV had the right sign in 96% of pairs. Ten phonon energies were 37% too low, largely as they leave out the ions beyond the cell.", "light": "Missed. All 16 energies were too low, by 0.45 eV on average (17%; DD-r²SCAN's missed by 12% and HISS's by 11%) and by up to 1.3 in ZnO, though changes over 0.2 eV within a host all had the right sign. Ten widths in GaN were within 11% on average, but their order was unreliable.", "cross_sections": "Missed badly. 30 of 44 got a value. The 16 that release under three times their relaxation energy were off by a median factor of 10, and by up to 10⁵. The other 14 were off by a median factor of about 6,000, and by up to 10¹⁰ or more, nearly all too low, as were all 7 at attractive centres.", "barriers": "Missed. The cross-sections' own had a value for only 11, which missed by 0.02 eV on average, or as much as their size. Of the 16 classical barriers on the curves, 8 were under 0.1 eV, and the rest were 0.12 to 2.3 eV. So a high barrier or a small cross-section here doesn't show that the real capture is slow."}, "known_error": "A random sample, of 69 levels of 25 defects, was repeated in HSE06 in a cell about twice as large, at one k-point. In gaps over 2 eV the levels moved by 0.3% of the gap on average, the relaxation energies by 1.5% of their mean and the barriers by 5% of theirs. In narrower gaps those were 1.3%, 7% and 27%, the last mostly in a few cases. Cross-sections typically moved under twofold, but at worst by over 10⁵ (in Ge). By the later, fuller set of those repeats, about one in nine distances between the minima, and one in seven Huang–Rhys factors, moved by 10% or more. Searching 26 crossings in all coordinates changed their barriers by about 20% of their mean, and lowered 5 by over 0.1 eV. In a small cell, VASP's HSE06 repeated 172 sums of the two relaxation energies to 0.3% of their mean in the wider gaps, and to 0.5% in the narrower. In one more it ended in another electronic state, and was 55% higher. A barrier that rests on an extended curve is rough. Searching 61 defects again, with three times the random moves, found a lower state at 7 of their 183 stable charges (4%).", "definitions": "Q is the mass-weighted distance along the straight line from the higher charge's minimum (x = 0) to the lower's (x = 1). A charge's relaxation energy is its energy at the other's structure above its own minimum. Its phonon energy is from the cell's curvature along Q about that minimum, and its Huang–Rhys factor counts the phonons in its relaxation. A barrier on the curves is the least classical energy at which the two states meet, with the carrier at its band's edge. Tunnelling or a crossing off the line can make a real activation energy far lower, and a repulsive centre's field adds to it. Marcus's is (released − λ)²/4λ, for the mean relaxation energy λ, where the two are within twofold. A capture is inverted if it releases more than the final charge's relaxation energy. Light's energies are vertical ones, between the level and that band's edge. They're given where they lie in the gap and both charges keep the carrier on the defect, and don't show that it glows. A width is at half height, for a Gaussian. It takes one vibration along the line for all those in the cell, and so is narrower than they would give wherever soft and stiff ones both take part. A cross-section is for direct capture by many phonons alone, into one final structure, and is the coefficient over √(3kT/m), with the density-of-states mass. It leaves out capture through excited or hydrogen-like states, other vibrations, Auger capture and light, so a real one can be far larger. The carrier is taken to be in its band, though many oxides trap holes by themselves. A host's atom between the sites, with an empty site beside it, has sometimes just swung aside by about 1 Å, with its bonds whole. A small v is a vacancy.", "notes_with_values_in_HSE06_unless_they_name_another_method": ["In this host HSE06 traps a hole with no defect, about 0.11 eV from its band's edge. So a defect binds one only by as much as its level is deeper than that.", "Some of these results are doubtful; see the notes after them."], "band_gap_eV": {"HSE06": 5.72, "DD-r²SCAN": 6.58, "HISS": 6.58, "r²SCAN": 4.59}, "level_above_valence_band_eV": {"HSE06": 2.82, "DD-r²SCAN": 3.14, "HISS": 3.15, "r²SCAN": 2.21}, "distance_between_the_minima_u½Å": {"HSE06": 1.86, "DD-r²SCAN": 1.82, "HISS": 1.82, "r²SCAN": 1.68}, "longest_move_of_an_atom_Å": {"HSE06": 0.15, "DD-r²SCAN": 0.15, "HISS": 0.15, "r²SCAN": 0.13}, "part_of_each_relaxation_energy_from_ions_beyond_the_cell_eV": 0.28, "states": [{"charge": 2, "net_spin_μB": 0, "structure_in_HSE06": "One W lies on a 7-fold site of Hf, with 6 O at 1.84 to 2.16 Å and 1 S at 2.29 Å. One S lies 0.75 Å from a 3-fold site of O, with 1 W at 2.29 Å, 2 Hf at 2.44 to 2.59 Å and 9 O at 2.58 to 3.00 Å. Those two atoms are 2.29 Å apart. Only an atom's twelve nearest neighbours are counted, and others may be as near as the last.", "relaxation_energy_eV": {"HSE06": 0.82, "DD-r²SCAN": 0.85, "HISS": 0.89, "r²SCAN": 0.75}, "phonon_energy_meV": {"HSE06": 38, "DD-r²SCAN": 39, "HISS": 41, "r²SCAN": 38}, "Huang_Rhys_factor": {"HSE06": 18.0, "DD-r²SCAN": 18.0, "HISS": 18.0, "r²SCAN": 16.0}}, {"charge": 1, "net_spin_μB": 1, "structure_in_HSE06": "One W lies on a 7-fold site of Hf, with 6 O at 1.96 to 2.17 Å and 1 S at 2.29 Å. One S lies 0.70 Å from a 3-fold site of O, with 1 W at 2.29 Å, 2 Hf at 2.42 to 2.56 Å and 9 O at 2.61 to 3.00 Å. Those two atoms are 2.29 Å apart. Only an atom's twelve nearest neighbours are counted, and others may be as near as the last.", "relaxation_energy_eV": {"HSE06": 0.89, "DD-r²SCAN": 0.91, "HISS": 0.96, "r²SCAN": 0.79}, "phonon_energy_meV": {"HSE06": 38, "DD-r²SCAN": 40, "HISS": 41, "r²SCAN": 39}, "Huang_Rhys_factor": {"HSE06": 19.0, "DD-r²SCAN": 19.0, "HISS": 20.0, "r²SCAN": 16.0}}], "electron_capture": {"reaction": "S_O–W_Hf(+2) + e⁻ → S_O–W_Hf(+1)", "centre": "attractive", "energy_released_eV": {"HSE06": 2.9, "DD-r²SCAN": 3.44, "HISS": 3.42, "r²SCAN": 2.37}, "barrier_rests_on_an_extended_curve_in": "HSE06, DD-r²SCAN, HISS and r²SCAN", "Marcus's_barrier_eV": {"HSE06": 1.22, "DD-r²SCAN": 1.87, "HISS": 1.69, "r²SCAN": 0.84}, "emitted_light_eV": {"HSE06": 2.01, "DD-r²SCAN": 2.53, "HISS": 2.46, "r²SCAN": 1.59}, "its_width_at_0_K_eV": {"HSE06": 0.51, "DD-r²SCAN": 0.52, "HISS": 0.54, "r²SCAN": 0.49}, "absorbed_light_that_frees_the_carrier_eV": {"HSE06": 3.73, "DD-r²SCAN": 4.29, "HISS": 4.31, "r²SCAN": 3.12}, "doubts_on_the_cross_section": "In HSE06 the capture releases over three times its relaxation energy, where one vibration gives far too little, and other routes usually take over. An attractive centre often captures much faster through its hydrogen-like states.", "direct_multiphonon_cross_section_at_300_K_cm²": {"HSE06": "under 1e-24", "DD-r²SCAN": "under 1e-24", "HISS": "under 1e-24", "r²SCAN": 1.5e-23}, "in_HSE06": {"coupling_eV_per_u½Å": 0.0006, "coupling_taken_at": "S_O–W_Hf(+1)", "Sommerfeld_factor_at_300_K": 21.0}}, "hole_capture": {"reaction": "S_O–W_Hf(+1) + h⁺ → S_O–W_Hf(+2)", "centre": "repulsive", "energy_released_eV": {"HSE06": 2.82, "DD-r²SCAN": 3.14, "HISS": 3.15, "r²SCAN": 2.21}, "Marcus's_barrier_eV": {"HSE06": 1.12, "DD-r²SCAN": 1.45, "HISS": 1.34, "r²SCAN": 0.68}, "emitted_light_eV": {"HSE06": 1.99, "DD-r²SCAN": 2.29, "HISS": 2.27, "r²SCAN": 1.47}, "its_width_at_0_K_eV": {"HSE06": 0.48, "DD-r²SCAN": 0.49, "HISS": 0.5, "r²SCAN": 0.47}, "absorbed_light_that_frees_the_carrier_eV": {"HSE06": 3.71, "DD-r²SCAN": 4.05, "HISS": 4.12, "r²SCAN": 3.0}, "doubts_on_the_cross_section": "In HSE06 the capture releases over three times its relaxation energy, where one vibration gives far too little, and other routes usually take over.", "direct_multiphonon_cross_section_at_300_K_cm²": {"HSE06": "under 1e-24", "DD-r²SCAN": "under 1e-24", "HISS": "under 1e-24", "r²SCAN": 7.1e-24}, "in_HSE06": {"coupling_eV_per_u½Å": 0.03, "coupling_taken_at": "S_O–W_Hf(+2)", "Sommerfeld_factor_at_300_K": 0.0014}}, "agreement_between_methods": {"the_level_lies": {"in the gap's lower half": "HSE06, DD-r²SCAN, HISS and r²SCAN"}, "the_lower_barrier_on_the_curves_is": {"the electron's": "HSE06, DD-r²SCAN and HISS", "neither, within 0.05 eV or both too high": "r²SCAN"}, "the_electron's_capture_is": {"inverted": "HSE06, DD-r²SCAN, HISS and r²SCAN"}, "the_hole's_capture_is": {"inverted": "HSE06, DD-r²SCAN, HISS and r²SCAN"}, "range_of_λ_among_the_hybrids_as_percent_of_its_mean": 8}, "atoms_in_HSE06": {"orbital_that_takes_the_carrier": "By Löwdin's projections at x = 0.5 and one k-point, which can make like atoms differ, it has 64% on W1 (mostly d) and 8% on O1 (mostly p), and 1% on the half of the atoms that is furthest from the defect.", "bonds_and_near_distances_that_change_most_Å_from_+2_to_+1": ["Hf5–O1 2.283 → 2.118", "O1–W1 1.841 → 1.986", "Hf4–O1 2.309 → 2.179", "O8–Hf5 2.143 → 2.231", "O3–W1 1.965 → 2.039", "O3–Hf3 2.343 → 2.284"], "columns": "atom | place at x = 0, in Å from the defect's middle | move to x = 1, in Å | moments at x = 0 and 1, in μB | Bader charges likewise", "nearest_atoms": ["W1 | -0.52 -1.02 0.09 | -0.02 0.02 0.00 | 0.00 0.73 | 3.03 2.72", "S1 | 0.52 1.02 -0.09 | 0.03 -0.02 -0.03 | 0.00 0.04 | -0.97 -1.02", "O1 | 1.14 -1.80 0.21 | 0.09 -0.09 0.09 | 0.00 0.05 | -1.19 -1.29", "O2 | -1.00 -2.30 -1.26 | -0.01 0.01 -0.04 | 0.00 0.02 | -1.29 -1.32", "O3 | -1.41 -2.35 1.23 | -0.02 -0.07 0.02 | 0.00 0.03 | -1.30 -1.34", "O5 | -1.39 0.06 -1.53 | -0.04 0.03 -0.02 | 0.00 0.01 | -1.33 -1.35", "O6 | 0.18 -0.46 2.06 | -0.02 -0.01 -0.01 | 0.00 0.00 | -1.30 -1.31", "Hf1 | 2.79 1.86 -0.39 | 0.00 0.00 0.00 | 0.00 0.02 | 2.69 2.68", "Hf2 | 0.10 1.39 -2.61 | 0.00 -0.01 0.00 | 0.00 0.00 | 2.72 2.71", "O7 | 1.53 3.43 0.23 | 0.01 0.01 0.00 | 0.00 0.00 | -1.34 -1.35", "Hf3 | -2.65 -3.49 -0.40 | 0.03 0.01 0.01 | 0.00 0.01 | 2.77 2.77", "Hf5 | 2.56 -3.46 -0.45 | -0.04 0.05 0.04 | 0.00 0.01 | 2.78 2.78", "O8 | 3.61 -4.94 -1.60 | 0.01 -0.01 0.00 | 0.00 0.00 | -1.40 -1.41"]}, "curves_in_HSE06": {"columns": "x | Q in u½Å | the cell's energy in eV above its own minimum, of S_O–W_Hf(+2) | of S_O–W_Hf(+1). Brackets mark a point that the curve leaves out, as one charge's electrons are changing their state there or before it, and a dash one that wasn't obtained.", "points": ["-1.86 | -3.45 | 2.632 | –", "-1.42 | -2.63 | 1.429 | –", "-0.97 | -1.80 | 0.626 | (2.391)", "-0.50 | -0.93 | 0.154 | 1.368", "0.00 | 0.00 | 0.000 | 0.607", "0.25 | 0.46 | 0.036 | 0.341", "0.50 | 0.93 | 0.140 | 0.152", "0.75 | 1.39 | 0.309 | 0.038", "1.00 | 1.86 | 0.540 | 0.000", "1.48 | 2.75 | 1.159 | 0.142", "1.98 | 3.69 | 2.069 | 0.609", "2.48 | 4.61 | 3.260 | 1.414", "2.98 | 5.54 | 4.806 | 2.620"]}, "repeats": {"HSE06_in_96_sites_at_one_k_point": {"level_above_valence_band_eV": 2.83, "distance_u½Å": 1.91, "relaxation_energies_eV": [0.83, 0.9], "barriers_eV": {"hole": 1.62}, "sum_of_that_cell's_own_two_relaxation_energies_at_those_structures_eV": {"HSE06 in our DFT code": 1.077, "HSE06 in VASP 6.6.1, at 600 eV": 1.081}}}, "host_crystal": {"primitive_cell_Å": ["5.1136 0.0000 -0.0068", "0.0000 5.1816 0.0000", "-0.8647 0.0000 5.2237"], "supercell_matrix": [[-1, 2, -1], [1, 2, 1], [2, -1, -1]], "nearest_image_Å": 12.4, "means_over_directions_in_r²SCAN": {"optical_permittivity": 4.55, "static_permittivity": 17.6, "mean_longitudinal_optical_phonon_meV": 83}, "masses_of_one_band_and_valley_in_HSE06": {"electron": {"density_of_states": 1.6, "harmonic_mean": 1.3}, "hole": {"density_of_states": 3.1, "harmonic_mean": 2.7}}}, "notes_on_the_results": {"notes_with_values_in_HSE06_unless_they_name_another_method": ["This S_O–W_Hf(+1) lies 0.05 eV above the lowest that was found at that charge, which lies on site 1 of O's 2 kinds (4 Hf at a mean 2.20 Å in the crystal). The level between the two charges' lowest states, which needs a change of site, is at 2.77 eV from the valence band's edge."]}, "run_times": ["HSE06 relaxation and search for lower electronic states in our DFT code, 3 runs (144 atoms): 36 to 47 s each on one H100.", "HSE06 in our DFT code: both charges' relaxations, the points of both curves, and the searches for lower electronic states, 2 runs (96 to 144 atoms): 164 to 269 s each on one H100.", "HSE06 relaxation of the perfect supercell, and band edges in the primitive cell, in our DFT code, 2 runs (96 to 144 atoms): 12 to 19 s each on one H200.", "HSE06 electron–phonon couplings with the band edges in our DFT code (144 atoms): 182 s on one H100.", "DD-r²SCAN in our DFT code: both charges' relaxations, the points of both curves, and the searches for lower electronic states (144 atoms): 366 s on one H100.", "DD-r²SCAN relaxation of the perfect supercell, and band edges in the primitive cell, in our DFT code (144 atoms): 17 s on one H200.", "HISS in our DFT code: both charges' relaxations, the points of both curves, and the searches for lower electronic states (144 atoms): 362 s on one H100.", "HISS relaxation of the perfect supercell, and band edges in the primitive cell, in our DFT code (144 atoms): 49 s on one H200.", "r²SCAN in our DFT code: both charges' relaxations, the points of both curves, and the searches for lower electronic states (144 atoms): 1,356 s on 32 vCPUs (Intel Xeon 6975P-C).", "r²SCAN relaxation of the perfect supercell, and band edges in the primitive cell, in our DFT code (144 atoms): 20 s on 32 vCPUs (AMD EPYC)."]}